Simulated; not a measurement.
{"formula": "LaNiPtAl2", "space_group": "P4/nmm", "property": "optical response and colour of a metal", "method": {"name": "r²SCAN", "program": "dft", "known_error": "In our tests on 21 metals, its reflectance near 633 nm missed the measured one by 4 percentage points in the median, but by 19 to 28 in copper, TiN and AuAl₂, and in an earlier test by 38 in VN."}, "notes": ["The spectrum is that of independent particles, without local fields or spin–orbit coupling. The free electrons' damping isn't calculated, but taken as 0.1 eV. The transitions between bands are smeared by 0.1 eV, and their lifetimes, which would smooth peaks and dips, are left out.", "A reflectance is a flat surface's at normal incidence, and the colour is that of its mirror reflection in daylight. They and ε are means over polarisations. The film is free-standing and has that mean ε, and the sunlight is AM1.5G. The sphere is far smaller than the wavelength, and a value for a range is a mean over photon energy.", "r²SCAN misplaces the f levels of La, so the transitions from or to them are unreliable.", "The lowest plasmon is taken as the first energy at which ε₁ rises through zero with an ε₂ under 2, or under 5 if that zero is sharp. The strongest peak of energy loss can lie far higher. Over 8 eV ε₁ often grazes zero, so the plasmon can be many eV wide, and another zero could have counted. Its energy hasn't been tested against measurement."], "structure": {"origin_choice": 2, "cell": {"a": 4.337, "c": 9.9}, "sites": [["La", "2c", 0.25, 0.25, 0.2368], ["Ni", "2a", 0.75, 0.25, 0], ["Pt", "2c", 0.25, 0.25, 0.6365], ["Al", "2b", 0.75, 0.25, 0.5], ["Al", "2c", 0.25, 0.25, 0.8923]], "relaxed_in": "r²SCAN", "starting_structure": "a calculated one from the Open Quantum Materials Database"}, "values": {"unscreened_plasma_energy_of_free_electrons_eV": 4.19, "least_unscreened_plasma_energy_over_polarisations_eV": 2.67, "polarisation_of_plasmon_and_onset": "across c", "lowest_plasmon_eV": 13.89, "interband_onset_eV": null, "reflectance_percent": {"450 nm": 50, "550 nm": 54, "633 nm": 61, "650 nm": 61}, "permittivity_at_633_nm": {"ε1": -7.4, "ε2": 16}, "interband_ε2": {"0.5 eV": 87, "0.75 eV": 48, "1 eV": 41, "1.25 eV": 20, "1.5 eV": 19, "2 eV": 15, "3 eV": 8.2, "5 eV": 6.2}, "plasmonic_quality_−ε1/ε2_at_633_nm": 0.46, "colour_CIELAB": {"L*": 79, "a*": 4, "b*": 6, "C*": 8}, "sunlight_absorbed_by_an_opaque_piece_percent": 38, "daylight_through_a_10_nm_film_percent": 34, "width_of_hyperbolic_range_eV": 0.0, "absorption_of_a_small_sphere_in_water_um2_per_um3": {"400 to 700 nm": 23, "700 to 1350 nm": 5.8}, "mean_interband_ε2_from_800_to_2500_nm": 38}, "ground_state": {"method": "r²SCAN", "program": "dft", "energy_above_hull_meV_per_atom": 59, "magnetic_order": "none"}, "notes_on_the_results": {"notes": ["The free electrons' plasma energy is 4.19 eV (4.8 across c and 2.7 along c). The plasmon is given for light polarised across c, where the crystal conducts best. That polarisation's ε₁ first rises through zero at 3.18 eV, but with an ε₂ of 6.8 that is too damped to count as a plasmon. The lowest zero that is sharp, or has little loss, is the plasmon at 13.89 eV.", "Up to 8 eV, the mean ε₂ of the transitions between bands has a local peak of 6.6 at 6.1 eV. For light polarised across c, the ε₂ of the transitions between bands is already over 1 at 0.3 eV, the lowest energy that is looked at, so no onset is given. A clear window, in which it stays under 1 just above the plasmon, is looked for only where the plasmon lies under 5 eV.", "The absorption of a small sphere of it in water has no strong, clear peak between 0.5 and 5 eV, but rises to 78 μm² per μm³ by 5 eV. The sphere's plasmon needs ε₁ near −3.5 and a small ε₂.", "From 2.99 eV to 3.67 eV, ε₁ is negative for one polarisation and positive for another, and that is the widest of several such stretches. But to count as hyperbolic it has to be larger in size than ε₂ in both, and no such range is 0.05 eV wide. Within that stretch it comes nearest at 3.40 eV, where ε is 1.5 + 8.3i across c and −1.7 + 11i along c."]}, "run_times": {"this_property": ["r²SCAN single point with independent-particle optics (10 atoms, 294 k-points, 147-point k-mesh for the optics, 157 bands, k·p interpolation between the k-points): 2.8 min on 4 vCPUs (Intel Xeon)."]}}